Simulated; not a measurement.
{"formula": "Li3MnPtO6", "space_group": "C2", "property": "electric field gradients and quadrupole couplings", "method": {"name": "r²SCAN", "program": "dft", "known_error": "In our tests on 74 crystals, none a known magnet or with a U, 83 quadrupole couplings lay typically 10% from the measured ones, but small ones can be far off, and in four salts with nearly degenerate d orbitals Fe's Mössbauer splittings were mostly 1.6 to 3 times too large."}, "notes": ["The gradients are for atoms at rest. Vzz is the tensor's principal value of largest size. A coupling is the size of eQVzz/h, for the isotope's tabulated quadrupole moment Q (Stone, IAEA, INDC(NDS)-0833, 2021). A site's number counts its element's sites in the structure's order.", "Spin–orbit coupling is left out, which can move the gradients at and beside Pt. In our tests it moved some heavy elements' by next to nothing, and Bi's in Bi₂Se₃ by over half.", "The gradients are those of the magnetic state, whose order, uneven filling of the orbitals or slight distortion can give a site a gradient or an asymmetry that the structure's symmetry forbids. Where it makes a site's atoms differ, the largest is given. An NQR line leaves out the hyperfine field of that order, which would split it.", "The remaining notes are on the crystal's structure and ground state.", "With spin–orbit coupling a gap in r²SCAN is usually too narrow, so it needn't be nearer the real one than the gap without.", "r²SCAN can choose the wrong magnetic order, or give one to a crystal that really has none."], "caution": "Some of these results are doubtful; see the notes after them.", "structure": {"cell": {"a": 5.032, "b": 8.742, "c": 5.112, "beta": 109.42}, "sites": [["Li", "2a", 0, 0, 0], ["Li", "2a", 0, 0.3247, 0], ["Li", "2b", 0, 0.8357, 0.5], ["Mn", "2b", 0, 0.1824, 0.5], ["Pt", "2b", 0, 0.5149, 0.5], ["O", "4c", 0.2162, 0.3441, 0.7267], ["O", "4c", 0.2317, 0.1746, 0.2784], ["O", "4c", 0.2344, 0.0233, 0.7086]], "relaxed_in": "r²SCAN", "starting_structure": "a calculated one from the Open Quantum Materials Database"}, "values": {"sites": {"Li1": {"Vzz_1e21_V_per_m2": -0.09, "asymmetry": 0.78, "isotope": "7Li", "quadrupole_coupling_size_MHz": 0.087, "highest_NQR_line_MHz": 0.048}, "Li2": {"Vzz_1e21_V_per_m2": -0.124, "asymmetry": 0.16, "isotope": "7Li", "quadrupole_coupling_size_MHz": 0.12, "highest_NQR_line_MHz": 0.06}, "Li3": {"Vzz_1e21_V_per_m2": -0.053, "asymmetry": 0.93, "isotope": "7Li", "quadrupole_coupling_size_MHz": 0.051, "highest_NQR_line_MHz": 0.029}, "Mn": {"Vzz_1e21_V_per_m2": -3.13, "asymmetry": 0.58, "Vzz_axis": "towards a neighbouring O", "isotope": "55Mn", "quadrupole_coupling_size_MHz": 25.0, "highest_NQR_line_MHz": 7.08}, "Pt": {"Vzz_1e21_V_per_m2": null}, "O1": {"Vzz_1e21_V_per_m2": 9.33, "asymmetry": 0.78, "isotope": "17O", "quadrupole_coupling_size_MHz": 5.77, "highest_NQR_line_MHz": 1.58}, "O2": {"Vzz_1e21_V_per_m2": -9.12, "asymmetry": 0.98, "isotope": "17O", "quadrupole_coupling_size_MHz": 5.64, "highest_NQR_line_MHz": 1.5}, "O3": {"Vzz_1e21_V_per_m2": 6.95, "asymmetry": 0.51, "isotope": "17O", "quadrupole_coupling_size_MHz": 4.3, "highest_NQR_line_MHz": 1.23}}}, "ground_state": {"method": "r²SCAN", "program": "dft", "energy_above_hull_meV_per_atom": 82, "magnetic_order": "antiferromagnetic"}, "notes_on_the_results": {"notes": ["In 10²¹ V/m², Vzz comes out as +10.8 (asymmetry 0.20) at Pt. That isn't given as a value, since it's what is left of large parts that cancel, on which our codes have disagreed.", "By Löwdin's projections, Mn's d orbitals hold 5.04 electrons, and dxy + dx²−y² − (dxz + dyz)/2 − dz² is −0.03, with z along the axis of Vzz. These counts move charge from anions to cations, so they compare only between sites with like neighbours, and to about 0.03 electron. A positive imbalance makes Vzz more positive, but uneven p orbitals, which aren't counted, often outweigh it.", "Where the asymmetry is near 1, Vzz's sign and axis say little.", "The remaining notes are on the crystal's structure and ground state.", "Without a U, the gap in r²SCAN of a compound with moments on an open d shell can be several times too narrow."]}, "run_times": {"this_property": ["r²SCAN single point with electric field gradients (22 atoms, 500 k-points, spin-polarised): 95 s on 16 vCPUs (Intel Xeon).", "r²SCAN single point (22 atoms, 500 k-points, spin-polarised): 94 s on 16 vCPUs (Intel Xeon).", "Together these used 50 vCPU-minutes."]}}